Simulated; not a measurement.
{"formula": "GaSnIBr4", "space_group": "C2/m", "property": "relaxed structure and formation energy", "method": {"name": "r²SCAN+rVV10", "program": "dft", "known_error": "On layered crystals in our tests, it missed measured formation enthalpies by 0.08 eV per atom and volumes by 1.9% on average. Its competing phases and elements may have used any of our builds. Put on one zero, their energies agreed within 0.13 meV per atom in nine of ten, but about one magnetic run in fifty ended in another state."}, "notes": ["A learned potential took the relaxation's first steps, and DFT finished it. No distortion of lower symmetry was looked for, except any that an order of spins or orbitals brings, so the crystal may be unstable against one.", "The values with spin–orbit coupling rest on a further run, with no atom moved. All the others leave it out.", "The hull is built from a list of measured and predicted phases of these elements, in the same method. Most of those were relaxed by a learned potential and then loosely by DFT, which in a few left the potential's cell as it was.", "A label such as Br1 counts that element's sites, in the structure's order.", "Our list of phases has no other structure of this formula, so none was compared.", "The gap of a halide in r²SCAN+rVV10 is typically 25 to 35% too narrow, by our tests."], "values": {"formation_energy_eV_per_atom": -0.762, "energy_above_hull_meV_per_atom": 60, "cohesive_energy_eV_per_atom": 2.74, "band_gap_eV": 2.97, "gap_is_direct": true, "least_direct_gap_eV": 2.97, "density_g_per_cm3": 3.47, "volume_Å3_per_atom": 43.4, "magnetic_order": "none", "formation_energy_with_spin_orbit_eV_per_atom": -0.754, "band_gap_with_spin_orbit_eV": 2.88, "least_direct_gap_with_spin_orbit_eV": 2.88, "dimensions_of_bonding": 2, "is_polar": false, "nearest_neighbours_Å": {"Ga–Br": 2.29, "Sn–I": 2.92}, "neighbours": {"Ga": "4 Br (1 at 2.29, 1 at 2.34 and 2 at 2.36 Å) [GaBr₄ tetrahedron, angles 100 to 115°]", "Sn": "2 I at 2.92 and 3.10 Å and 3 Br (2 at 3.02 and 1 at 3.10 Å) [1 more Br at 3.68 Å]", "I": "2 Sn at 2.92 and 3.10 Å (93° apart)", "Br1": "1 Ga at 2.29 Å", "Br2": "1 Ga at 2.34 Å and 1 Sn at 3.10 Å (Ga–Br–Sn 99°)", "Br3": "1 Ga at 2.36 Å and 1 Sn at 3.02 Å (Ga–Br–Sn 126°)"}, "lowest_mixture_of_other_formulas": [{"formula": "Ga2SnBr8", "space_group": "C2/c", "share_of_atoms": 0.688, "formation_energy_eV_per_atom": -0.902, "structure_is_from": "Alexandria"}, {"formula": "SnIBr", "space_group": "Pnma", "share_of_atoms": 0.214, "formation_energy_eV_per_atom": -0.689, "structure_is_from": "the Materials Project"}, {"formula": "Ga2SnI8", "space_group": "C2/c", "share_of_atoms": 0.098, "formation_energy_eV_per_atom": -0.545, "structure_is_from": "Alexandria"}], "energy_above_that_mixture_meV_per_atom": 60}, "structure": {"cell": {"a": 14.458, "b": 9.43, "c": 10.14, "beta": 118.46}, "sites": [["Ga", "4i", 0.1904, 0, 0.3154], ["Sn", "4i", 0.3578, 0, 0.7819], ["I", "4i", 0.4166, 0, 0.1187], ["Br", "4i", 0.0977, 0, 0.4467], ["Br", "4i", 0.3708, 0, 0.4851], ["Br", "8j", 0.1513, 0.1911, 0.1468]], "relaxed_in": "r²SCAN+rVV10", "before_relaxation": {"source": "a calculated one from the Alexandria database", "space_group": "C2/m", "cell": {"a": 15.502, "b": 9.645, "c": 10.598, "beta": 120}, "sites": [["Ga", "4i", 0.1933, 0, 0.3352], ["Sn", "4i", 0.3683, 0, 0.78], ["I", "4i", 0.4141, 0, 0.104], ["Br", "4i", 0.1205, 0, 0.4816], ["Br", "4i", 0.3697, 0, 0.4876], ["Br", "8j", 0.1455, 0.1897, 0.1684]]}}, "notes_on_the_results": {"notes": ["Through its 4 Br, Ga shares corners with 3 Sn. Through its 2 I and 3 Br, Sn shares an edge with 1 Sn, and corners with 3 Ga.", "The strongest bonds, judged by their lengths, form layers, and the shortest contact between those is Br–Br at 3.47 Å.", "The formation energy is relative to α-Ga, grey Sn, solid I₂ and solid Br₂.", "No moments survive from a start with parallel spins.", "The band gap is direct, at a point near k = (0.04, 0.55, −0.5). Here k is in the reciprocal axes of the conventional cell."]}, "run_times": {"relaxation_and_ground_state": ["The learned potential PET-MAD, first guess at the structure, which DFT may not use (14 atoms): 10 s on 4 vCPUs (AMD EPYC).", "r²SCAN+rVV10 single point (14 atoms, 18 k-points, spin-polarised): 15 s on 16 vCPUs (Intel Xeon).", "r²SCAN+rVV10 single point (14 atoms, 16 k-points): 21 s on 4 vCPUs (Intel Xeon).", "r²SCAN+rVV10 relaxation, 2 runs (14 atoms): 6 s (60 k-points, 2 steps) and 24 s (18 k-points, 12 steps) on 16 vCPUs.", "r²SCAN+rVV10 single point with band energies, 3 runs (14 atoms, 18 k-points): from 8 s (bands at 60 k-points) to 16 s (bands at 38 k-points) on 16 vCPUs, summing to 37 s.", "r²SCAN+rVV10+SOC single point with band energies (14 atoms, 16 k-points, bands at 9 k-points): 17 s on 16 vCPUs (Intel Xeon).", "Together these used 28 vCPU-minutes."]}}